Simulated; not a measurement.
{"formula": "C3H2Cl3N3", "space_group": "P2_1/c", "property": "effective masses", "method": {"name": "r²SCAN+rVV10 without spin–orbit coupling or phonons, as the bare bands' conductivity masses, averaged over each edge's carriers at 300 K", "program": "The DFT code and BoltzTraP2 26.3.1"}, "notes": ["A carrier's mass is the harmonic mean over directions.", "The distance to the next band is the least at one k-point, among the states within 0.1 eV of the edge.", "Values are capped at 50 mₑ. A heavier mass is only rough, and the interpolation's noise can make it far too light.", "Coordinates of k are in the reciprocal axes of the conventional cell.", "The remaining notes are on the crystal's structure and ground state.", "In a crystal of molecules, the gap in r²SCAN+rVV10 was typically 35 to 45% narrower than by G₀W₀ in our tests."], "values": {"electron_mass_mₑ": 3.7, "electron_masses_by_direction_mₑ": {"at 5° from the normal to the ab plane": 1.8, "along b": 7.8, "at 5° from a": 7.9}, "electron_density_of_states_mass_mₑ": 6.5, "effective_density_of_conduction_states_at_300_K_per_cm3": 4.1e+20, "conduction_bottom_at": "near k = (0, 0.27, 0)", "distance_to_the_next_conduction_band_eV": 0.0, "hole_mass_mₑ": 10, "hole_masses_by_direction_mₑ": {"along b": 4.6, "along a": 17, "normal to the ab plane": "over 50"}, "hole_density_of_states_mass_mₑ": 11, "effective_density_of_valence_states_at_300_K_per_cm3": 9e+20, "valence_top_at": "near k = (0, 0.47, 0)", "distance_to_the_next_valence_band_eV": 0.0}, "structure": {"cell": {"a": 5.442, "b": 6.612, "c": 18.139, "beta": 101.03}, "sites": [["C", "4e", 0.0233, 0.2123, 0.3996], ["C", "4e", 0.1915, 0.6904, 0.6567], ["C", "4e", 0.1992, 0.5973, 0.9373], ["H", "4e", 0.1697, 0.0148, 0.938], ["H", "4e", 0.3503, 0.2229, 0.9722], ["N", "4e", 0.0283, 0.0145, 0.3975], ["N", "4e", 0.1871, 0.1678, 0.9404], ["N", "4e", 0.3343, 0.7195, 0.9695], ["Cl", "4e", 0.069, 0.6428, 0.7396], ["Cl", "4e", 0.2882, 0.0422, 0.1224], ["Cl", "4e", 0.4495, 0.6446, 0.1786]], "relaxed_in": "r²SCAN+rVV10", "starting_structure": "a measured one from the Crystallography Open Database"}, "ground_state": {"method": "r²SCAN+rVV10", "program": "dft", "energy_above_hull_meV_per_atom": 220, "magnetic_order": "none"}, "notes_on_the_results": {"notes": ["Holes, whose edge lies at a point near k = (0, 0.47, 0): 4.58 mₑ along b, 16.8 along a and 74 normal to the ab plane, with a harmonic mean of 10.3. Their density-of-states mass, with all bands and valleys, is 10.9 mₑ. At the edge's own wavevector, the next band lies 0.01 eV lower. Among the states within 0.1 eV of the edge, that vertical distance falls to zero."], "on_the_method": {"known_error": "We have no test on crystals of molecules or on bands as narrow as its electrons' and holes', whose masses depend strongly on the functional, and whose real carriers often hop as small polarons."}}, "run_times": {"this_property": ["r²SCAN+rVV10 single point with band energies, 7 runs (44 atoms, 16 k-points): from 7 s (bands at 2 k-points) to 3.0 min (bands at 320 k-points) on 16 vCPUs, summing to 6.2 min.", "BoltzTraP2, band interpolation and Boltzmann transport (44 atoms, 10 bands, 753 irreducible k-points): 22 s on 4 vCPUs (AMD EPYC).", "Together these used 1.7 vCPU-hours."]}}